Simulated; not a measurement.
{"formula": "Cs2PoBr2Cl4", "space_group": "I4/mmm", "property": "electric field gradients and quadrupole couplings", "method": {"name": "r²SCAN+rVV10", "program": "dft", "known_error": "In our tests on 74 crystals, 83 quadrupole couplings of various elements lay typically 10% from the measured ones, and within 25% four times in five, though small ones can be far off."}, "notes": ["The gradients are for atoms at rest. Vzz is the tensor's principal value of largest size. A coupling is the size of eQVzz/h, for the isotope's tabulated quadrupole moment Q (Stone, IAEA, INDC(NDS)-0833, 2021).", "Spin–orbit coupling is left out, which can move the gradients at and beside Po. In our tests it moved some heavy elements' by next to nothing, and Bi's in Bi₂Se₃ by over half.", "We haven't compared a gradient at Po with measurement, so the known error doesn't cover it.", "The remaining notes are on the crystal's structure and ground state.", "Nearly all the compounds of Po from which the hull is built are copies of like elements' compounds, so a missing competing phase is likelier than usual.", "Without spin–orbit coupling, the gap in r²SCAN+rVV10 of a compound of Pb, Bi or Po can be far wider than the real one, as it is in PbTe and Bi₂Te₃.", "With spin–orbit coupling a gap in r²SCAN+rVV10 is usually too narrow, so it needn't be nearer the real one than the gap without."], "values": {"sites": {"Cs": {"Vzz_1e21_V_per_m2": 0.8, "asymmetry": 0.0, "isotope": "133Cs", "quadrupole_coupling_size_MHz": 0.067, "highest_NQR_line_MHz": 0.014}, "Po": {"Vzz_1e21_V_per_m2": -20.5, "asymmetry": 0.0}, "Br": {"Vzz_1e21_V_per_m2": 31.8, "asymmetry": 0.0, "isotope": "79Br", "quadrupole_coupling_size_MHz": 237, "highest_NQR_line_MHz": 119}, "Cl": {"Vzz_1e21_V_per_m2": 13.9, "asymmetry": 0.05, "Vzz_axis": "at right angles to c (towards a neighbouring Po)", "isotope": "35Cl", "quadrupole_coupling_size_MHz": 27.5, "highest_NQR_line_MHz": 13.8}}}, "structure": {"cell": {"a": 7.568, "c": 10.514}, "sites": [["Cs", "4d", 0, 0.5, 0.25], ["Po", "2a", 0, 0, 0], ["Br", "4e", 0, 0, 0.2624], ["Cl", "8h", 0.244, 0.244, 0]], "relaxed_in": "r²SCAN+rVV10", "starting_structure": "a guess, made by putting other elements into another crystal's structure, with its cell estimated from like compounds, by learned potentials and a fit to DFT's volumes"}, "ground_state": {"method": "r²SCAN+rVV10", "program": "dft", "energy_above_hull_meV_per_atom": 3, "magnetic_order": "none"}, "notes_on_the_results": {"notes": ["Among the atoms of Cl, Vzz lies along 2 different directions.", "By Löwdin's projections, Cl's p orbital along the axis of Vzz holds 1.64 electrons, and the two across it 1.89 each on average. These counts move charge from anions to cations, so they compare only between sites with like neighbours, and to about 0.03 electron. In our tests such counts followed large changes of a gradient, but not always those of about 10%."]}, "run_times": {"this_property": ["r²SCAN+rVV10 single point with electric field gradients (9 atoms, 5×5×5 k-mesh): 14 s on 4 vCPUs (AMD EPYC).", "r²SCAN+rVV10 single point (9 atoms, 5×5×5 k-mesh): 17 s on 4 vCPUs (AMD EPYC).", "Together these used 2.1 vCPU-minutes."]}}